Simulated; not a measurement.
{"reaction": "[GaMe2(NEtMe)]2 → 2 GaMe2(NEtMe)", "what": "Splitting the dimer of (ethylmethylamido)dimethylgallium, in the gas", "ligands": {"Me": "methyl", "NEtMe": "ethylmethylamido"}, "about": "Each species is calculated as one uncharged molecule in vacuum, in its lowest form found, whatever its form in a real solid, liquid or vapour. Molecules are chosen to fill series, and some have never been made.", "series": ["Splitting the dimer of MMe2(NEtMe), in the gas", "Splitting the dimer of Ga(NEtMe)Z2, in the gas", "Splitting the dimer of GaMe2Z, in the gas"], "method": {"program": "The DFT code, in Gaussian basis sets, with all electrons and scalar relativity (X2C).", "structures": "Shapes, conformers and spins were searched with the learned potential OrbMol-v2. The lowest few of each spin were then relaxed in PBE0-D3(BJ), which also gave the harmonic vibrations. That used x2c-TZVPPall on C and H, and the energies' basis on other atoms.", "energies": "Single points on those structures, each with a search for lower electronic states, in x2c-TZVPPall (quadruple zeta from K on) with added diffuse functions, and with no counterpoise correction. Open shells are unrestricted, and so is a singlet where that lowers it. Each species has the spin that is lowest in ωB97M-V, which is the main method. ωB97M(2) is a double hybrid.", "CCSD(T)": "On restricted Hartree–Fock orbitals, in x2c-TZVPPall, plus MP2's change on going to x2c-QZVPPall with added diffuse functions. Hf to Hg instead have cc-pwCVTZ-PP and cc-pwCVQZ-PP, with core potentials. The valence is correlated, with any shells just under it, and the rest is frozen. It isn't extrapolated to a complete basis.", "thermal_terms": "An ideal gas at 1 bar, of rigid rotors with PBE0-D3(BJ)'s unscaled harmonic vibrations. The entropy of modes under about 100 cm⁻¹ is damped by Grimme's formula. Only one conformer counts, so entropies and free energies of floppy molecules are rough. All the methods share these terms, and the spin–orbit shift.", "charges_and_bond_orders": "Intrinsic charges and spin populations come from the DFT code's own form of intrinsic atomic orbitals, and bond orders are Wiberg–Mayer indices in similar orbitals.", "spin_orbit_coupling": "Only degenerate radicals' first-order lowering is counted, from their PBE0 orbitals, or for a free atom from the DFT code's built-in PBE atom."}, "check_against_measurements": "This reaction counts as unchecked, as the check had too few cases like it. On 20 measured enthalpies of splitting dimers (halides of Li, Na, K, Al, Ga, In, Sn and Fe, and Al2Me6), ωB97M-V is off by a mean of 5 kJ/mol (3.1%), and passes the marks that were set beforehand.", "check_of_the_search": "Of 139 random reactions that were searched again, with 2.5 times the effort and other random starts, 0 of 263 species and 2 of 32 saddles came out over 4 kJ/mol lower. The largest fall in a barrier was 41 kJ/mol (13%). The reaction enthalpies moved by a mean of 0.1 kJ/mol (0.04%). That leaves out 1 whose repeat hadn't ended.", "products_less_reactants": {"enthalpy_at_298_K_kJ_per_mol": {"ωB97M-V": 190.8, "PBE0-D3(BJ)": 182.1, "r²SCAN-D4": 183.8, "ωB97M(2)": 192.1, "CCSD(T)": 196.6}, "agreement": "The 5 values agree on its sign. They span 14 kJ/mol, or 8% of ωB97M-V's.", "its_parts_kJ_per_mol": {"ωB97M-V electronic energy": 198.5, "spin–orbit shift": 0.0, "PBE0-D3(BJ) zero-point energy": -11.0, "heating to 298 K": 3.3}, "PBE0-D3(BJ)_entropy_at_298_K_J_per_mol_K": 244, "ωB97M-V_Gibbs_energy_at_1_bar_kJ_per_mol": {"298 K": 118, "500 K": 72, "700 K": 28}, "D3(BJ)_dispersion's_part_of_PBE0's_value_kJ_per_mol": 46.0}, "ceilings_on_the_rate": {"method": "A rough ceiling, as no path was searched: the equilibrium constant, times the rate at which the two products would rejoin if every collision of hard spheres 5 Å across did so, and at most kT/h. A barrier to rejoining, a change of spin or the need to line up makes the real rate lower, perhaps by powers of ten. It's the forward rate alone, in the high-pressure limit, so a small molecule at a reactor's pressure can be far slower, and a surface far faster. The rates aren't checked against measurements, and an error of 10 kJ/mol changes one 8-fold at 300 °C. The methods share their entropies, whose error can be tenfold too, and isn't in the spread.", "200 °C": {"log10_of_the_rate_per_s": {"ωB97M-V": 0.7, "PBE0-D3(BJ)": 1.7, "r²SCAN-D4": 1.5, "ωB97M(2)": 0.6, "CCSD(T)": 0.1}, "spread_across_methods_in_powers_of_ten": 1.6, "in_ωB97M-V": {"set_by": "the products' parting", "ΔH_kJ_per_mol": 188, "log10_of_the_prefactor_of_exp(−ΔH/RT)_per_s": 21.5}}, "300 °C": {"log10_of_the_rate_per_s": {"ωB97M-V": 4.2, "PBE0-D3(BJ)": 5.0, "r²SCAN-D4": 4.9, "ωB97M(2)": 4.1, "CCSD(T)": 3.7}, "spread_across_methods_in_powers_of_ten": 1.3, "in_ωB97M-V": {"set_by": "the products' parting", "ΔH_kJ_per_mol": 187, "log10_of_the_prefactor_of_exp(−ΔH/RT)_per_s": 21.3}}, "400 °C": {"log10_of_the_rate_per_s": {"ωB97M-V": 6.6, "PBE0-D3(BJ)": 7.3, "r²SCAN-D4": 7.2, "ωB97M(2)": 6.5, "CCSD(T)": 6.2}, "spread_across_methods_in_powers_of_ten": 1.1, "in_ωB97M-V": {"set_by": "the products' parting", "ΔH_kJ_per_mol": 185, "log10_of_the_prefactor_of_exp(−ΔH/RT)_per_s": 21.0}}}, "species": [{"species": "[GaMe2(NEtMe)]2", "name": "(ethylmethylamido)dimethylgallium dimer", "formula": "C10H28Ga2N2", "spin": "singlet", "starts_relaxed": {"by the learned potential": 64, "by DFT, until clearly higher": 3}, "in_PBE0-D3(BJ)": {"bonds_to_the_centre": [{"ligand": "Me", "count": 4, "distances_Å": {"Ga–C": 1.969}, "bond_order": 0.87, "relaxed_force_constant_N_per_m": 225, "ligand's_intrinsic_charge_e": -0.32}, {"ligand": "NEtMe", "count": 2, "binds": "bridging", "distances_Å": {"Ga–N": [2.032, 2.035]}, "sum_of_those_bonds'_orders": 1.08, "ligand's_intrinsic_charge_e": -0.2}], "angles_degrees": {"C–Ga–C": [122], "C–Ga–N": [109, 110, 111, 112], "N–Ga–N": [87]}, "distance_between_the_centres_Å": 2.895, "bond_order_between_the_centres": 0.05, "centre's_charge_e": {"intrinsic": 0.83, "Bader": 1.46}, "dipole_moment_D": 0.49, "highest_filled_level_eV": -6.65, "orbital_gap_eV": 6.32, "zero_point_energy_kJ_per_mol": 966.4, "entropy_at_298_K_J_per_mol_K": 654, "strongest_harmonic_infrared_bands_[cm⁻¹,km/mol]": [[586, 104], [740, 146], [3012, 106], [3125, 185], [3135, 98]], "atoms_Å": "Ga 0.000 0.000 0.000; C -0.759 0.566 -1.726; H -1.779 0.945 -1.645; H -0.771 -0.275 -2.423; H -0.146 1.351 -2.174; C 1.767 -0.863 0.129; H 1.819 -1.738 -0.523; H 2.010 -1.188 1.142; H 2.549 -0.172 -0.194; C -1.028 -3.312 0.165; C -1.013 -2.411 1.387; N -1.361 -1.013 1.118; C -2.727 -0.900 0.616; H -0.374 -2.921 -0.618; H -2.028 -3.425 -0.254; H -0.669 -4.308 0.432; H -0.018 -2.427 1.833; H -1.701 -2.816 2.142; H -3.014 0.148 0.532; H -2.845 -1.350 -0.373; H -3.437 -1.382 1.298; Ga -1.027 0.228 2.696; C -2.709 0.990 3.380; H -3.297 1.498 2.614; H -2.498 1.713 4.171; H -3.334 0.207 3.815; C 0.305 -0.597 3.892; H 0.587 0.091 4.692; H 1.217 -0.896 3.374; H -0.114 -1.489 4.365; C 1.145 2.915 3.023; C 1.192 1.982 1.825; N -0.115 1.485 1.387; C -0.970 2.582 0.942; H 0.638 2.442 3.866; H 0.632 3.850 2.798; H 2.159 3.165 3.341; H 1.813 1.119 2.066; H 1.683 2.496 0.986; H -1.892 2.191 0.510; H -1.252 3.250 1.761; H -0.472 3.179 0.169"}}, {"species": "GaMe2(NEtMe)", "name": "(ethylmethylamido)dimethylgallium", "formula": "C5H14GaN", "spin": "singlet", "starts_relaxed": {"by the learned potential": 32, "by DFT, until clearly higher": 2}, "in_PBE0-D3(BJ)": {"bonds_to_the_centre": [{"ligand": "Me", "count": 2, "distances_Å": {"Ga–C": 1.956}, "bond_order": 0.89, "relaxed_force_constant_N_per_m": 234, "ligand's_intrinsic_charge_e": -0.3}, {"ligand": "NEtMe", "count": 1, "distances_Å": {"Ga–N": 1.825}, "bond_order": 1.0, "relaxed_force_constant_N_per_m": 348, "ligand's_intrinsic_charge_e": -0.29}], "angles_degrees": {"C–Ga–C": [128], "C–Ga–N": [116]}, "centre's_charge_e": {"intrinsic": 0.89, "Bader": 1.4}, "dipole_moment_D": 0.09, "highest_filled_level_eV": -5.98, "orbital_gap_eV": 5.65, "zero_point_energy_kJ_per_mol": 477.7, "entropy_at_298_K_J_per_mol_K": 449, "strongest_harmonic_infrared_bands_[cm⁻¹,km/mol]": [[598, 76], [768, 66], [1042, 82], [2974, 194], [3121, 69]], "atoms_Å": "Ga 0.000 0.000 0.000; C -1.634 1.010 -0.369; H -2.467 0.660 0.241; H -1.483 2.072 -0.165; H -1.916 0.916 -1.420; C 0.256 -1.429 1.312; H 0.942 -1.106 2.099; H 0.689 -2.315 0.844; H -0.687 -1.713 1.780; C 3.104 -1.139 -1.989; C 2.741 -0.210 -0.838; N 1.467 0.454 -0.986; C 1.452 1.484 -1.992; H 4.075 -1.609 -1.815; H 2.355 -1.926 -2.094; H 3.163 -0.602 -2.937; H 3.536 0.543 -0.721; H 2.730 -0.788 0.091; H 2.227 2.240 -1.802; H 1.620 1.097 -3.005; H 0.488 1.995 -1.998"}}], "notes_on_the_results": {"remarks": ["The dimer is bridged by 2 NEtMe."]}, "run_times": ["search over shapes, conformers and spins, with the learned potential OrbMol-v2, 2 runs (21 to 42 atoms): 104 to 1,452 s each on 4 vCPUs (AMD EPYC).", "PBE0-D3(BJ) relaxations and vibrations, in the DFT code (42 atoms): 930 s on 16 vCPUs (AMD EPYC).", "single points in four functionals, with PBE0's charges and bond orders, in the DFT code (42 atoms): 293 s on 16 vCPUs (AMD EPYC).", "PBE0-D3(BJ) relaxations and vibrations, in the DFT code (21 atoms): 196 s on 8 vCPUs (AMD EPYC).", "single points in four functionals, with PBE0's charges and bond orders, in the DFT code (21 atoms): 119 s on 8 vCPUs (AMD EPYC).", "CCSD(T) in a triple-zeta basis, and MP2 in a quadruple-zeta one, in the DFT code (42 atoms): 160 s on one H200.", "CCSD(T) in a triple-zeta basis, and MP2 in a quadruple-zeta one, in the DFT code (21 atoms): 463 s on 16 vCPUs (AMD EPYC)."]}